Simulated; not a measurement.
{"formula": "Li2Ba2SbAs", "space_group": "P-6m2", "property": "point defect", "of": {"defect": "interstitial H"}, "method": {"name": "HSE06 supercell at one k-point, with the atoms held where r²SCAN+rVV10 left them after a search in PBEsol, and corrected for its size", "program": "VASP 6.6.1, with our DFT code for the band gap and the permittivities, and pydefect 0.10.1 for the correction", "known_error": "Hydrogen's levels were 0.09 eV from measured ones on average in eight semiconductors."}, "notes": ["Charges from +1 to −1 were calculated, in a supercell of 48 atoms whose images lie 9.5 Å apart. There, at one mean-value k-point, away from Γ, VASP relaxed eleven defect structures with PBEsol, and then, with r²SCAN+rVV10, the best at each charge that the defect held. A relaxation stops, often at its first step in the second functional, once it is predicted to gain under 4 meV more in the first or 8 meV in the second, and that gain is counted. One that runs out of steps may have up to 50 meV left. The size correction (after Kumagai and Oba) uses a static permittivity of 17 to 29 by axis.", "Only its likeliest places were calculated, so a lower one may have been missed. Only the nearest neighbours are listed, so longer bonds may be left out.", "The remaining notes are on the crystal's structure and ground state.", "Without spin–orbit coupling, a narrow gap in r²SCAN+rVV10 of a compound of Sb, Te, Hg or Tl can be too wide as well as too narrow.", "With spin–orbit coupling a gap in r²SCAN+rVV10 is usually too narrow, so it needn't be nearer the real one than the gap without."], "values": {"host_band_gap_eV": 1.34, "stable_charges": [1, -1], "transition_levels": [{"charges": "+1/-1", "above_valence_band_eV": 0.51, "below_conduction_band_eV": 0.83}]}, "structure": {"cell": {"a": 4.76, "c": 8.955}, "sites": [["Li", "1a", 0, 0, 0], ["Li", "1d", "1/3", "2/3", 0.5], ["Ba", "2i", "2/3", "1/3", 0.2402], ["Sb", "1b", 0, 0, 0.5], ["As", "1c", "1/3", "2/3", 0]], "relaxed_in": "r²SCAN+rVV10", "starting_structure": "a calculated one from the Open Quantum Materials Database"}, "ground_state": {"method": "r²SCAN+rVV10", "program": "our DFT code", "energy_above_hull_meV_per_atom": 14, "magnetic_order": "none"}, "notes_on_the_results": {"notes": ["VASP then ran HSE06 on four of the defect's structures and on the perfect cell, with the atoms held. Those are the states that were stable in r²SCAN or might become so, and the hybrid hasn't tested any other charge. The valence-band top is the perfect cell's highest level, moved by r²SCAN's step from its k-point to the true top, and the gap of 1.3 eV is HSE06's by our DFT code. These values leave out spin–orbit coupling, which narrows the ground state's gap by 0.16 eV.", "As the Fermi level rises through the gap, the defect's charge goes from +1 to −1. (+1/−1) lies 0.51 eV above the valence-band top and 0.83 eV below the conduction-band bottom. It takes more than one electron at once (negative U), and there the charge 0 lies 0.47 eV higher.", "Counting from the valence-band top, the study from r²SCAN+rVV10's energies, in the same gap, has (+1/−1) at 0.40 eV.", "At a charge of +1, it has 1 As at 1.56 Å. At a charge of −1, it has 1 Li at 1.75 Å and 3 Ba at 2.54 Å."]}, "run_times": {"this_property": ["Our DFT code, r²SCAN single point, 2 runs (6 atoms): 8 s (75 k-points) and 16 s (320 k-points) on 4 vCPUs (Intel Xeon).", "Our DFT code, r²SCAN single point with band energies, 3 runs (6 atoms): from 9 s (75 k-points, bands at 18 k-points) to 17 s (75 k-points, bands at 56 k-points) on 4 vCPUs (Intel Xeon), summing to 39 s.", "Our DFT code, HSE06 single point with band energies (6 atoms, 108 k-points, bands at 1 k-point): 53 s on 16 vCPUs (Intel Xeon).", "Our DFT code, r²SCAN DFPT Γ-point phonons, permittivity and Born charges with their ground state (6 atoms, 196 k-points, further k-points of its own for the field's response): 49 s on 16 vCPUs (Intel Xeon).", "pydefect, finite-size charge corrections, 21 runs: 2 to 4 s each on 4 vCPUs, summing to 48 s.", "Its runs, timed or not, include those on the perfect crystal, and the semilocal search for the defect's structures."]}}